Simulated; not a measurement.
{"series": "Ions by the loss of X from SiEtX, in the gas", "what_changes": "the ligand X", "about": "These values are gathered from the members' own records, and the series may have further members that aren't given here. A pair of members is compared in the methods that have both. The methods disagree on it if two put it in opposite orders, each by more than any stated margin, and it's otherwise too close to tell if one is within that margin. Signs are counted likewise. A percentage is null where the mean size is within the margin. Agreement between methods doesn't show that they're right.", "quantities": [{"quantity": "the threshold at 0 K of dissociative attachment, with the electron on what is lost, in eV", "methods_and_checks": ["A threshold is the least energy that an electron has to bring for the parts at rest, with no barrier or resonance calculated, and a negative one means that the step gives out energy. Single points in PySCF, in a triple-zeta basis with diffuse functions (quadruple zeta for CCSD(T)), on ωB97X-D3(BJ) structures, with a shared spin–orbit shift and, unless the value is vertical, zero-point energy. A member may never have been made. Each ion has the lowest form that any start reached. Other isomers weren't searched for, and may lie lower. Thresholds of attachment aren't checked against measurements."], "members": [{"member": "e⁻ + SiHEt → SiEt + H⁻ (X = H)", "ωB97M-V": 2.5, "PBE0-D3(BJ)": 2.5, "r²SCAN-D4": 2.44, "B2GP-PLYP-D3(BJ)": 2.57, "CCSD(T)": 2.47}, {"member": "e⁻ + SiMeEt → SiEt + CH3⁻ (X = Me)", "ωB97M-V": 3.18, "PBE0-D3(BJ)": 3.14, "r²SCAN-D4": 3.04, "B2GP-PLYP-D3(BJ)": 3.12, "CCSD(T)": 3.09}, {"member": "e⁻ + SiEt2 → SiEt + C2H5⁻ (X = Et)", "ωB97M-V": 3.28, "PBE0-D3(BJ)": 3.24, "r²SCAN-D4": 3.14, "B2GP-PLYP-D3(BJ)": 3.23, "CCSD(T)": 3.21}, {"member": "e⁻ + SiEtF → SiEt + F⁻ (X = F)", "ωB97M-V": 3.04, "PBE0-D3(BJ)": 2.87, "r²SCAN-D4": 2.91, "B2GP-PLYP-D3(BJ)": 2.89, "CCSD(T)": 2.96}, {"member": "e⁻ + SiEtCl → SiEt + Cl⁻ (X = Cl)", "ωB97M-V": 1.06, "PBE0-D3(BJ)": 0.98, "r²SCAN-D4": 0.94, "B2GP-PLYP-D3(BJ)": 0.98, "CCSD(T)": 0.99}, {"member": "e⁻ + SiEt(NMe2) → SiEt + NMe2⁻ (X = NMe2, dimethylamido)", "ωB97M-V": 3.57, "PBE0-D3(BJ)": 3.45, "r²SCAN-D4": 3.36, "B2GP-PLYP-D3(BJ)": 3.53, "CCSD(T)": 3.55}, {"member": "e⁻ + SiEt(OMe) → SiEt + OCH3⁻ (X = OMe, methoxo)", "ωB97M-V": 3.25, "PBE0-D3(BJ)": 3.07, "r²SCAN-D4": 3.05, "B2GP-PLYP-D3(BJ)": 3.18, "CCSD(T)": 3.19}], "agreement": {"margin": 0.05, "all methods": {"on_each_member's_sign": {"agree": 7, "disagree": 0}, "on_each_pair's_order": {"agree": 19, "disagree": 1, "too_close_to_tell": 1}}, "PBE0-D3(BJ) against ωB97M-V": {"on_each_member's_sign": {"agree": 7, "disagree": 0}, "on_each_pair's_order": {"agree": 19, "disagree": 1, "too_close_to_tell": 1}, "mean_difference": -0.09, "mean_absolute_difference_as_percent_of_the_mean_size": 3.2, "mean_absolute_difference_in_changes_between_members_as_percent_of_their_mean_size": 9.5}, "r²SCAN-D4 against ωB97M-V": {"on_each_member's_sign": {"agree": 7, "disagree": 0}, "on_each_pair's_order": {"agree": 19, "disagree": 0, "too_close_to_tell": 2}, "mean_difference": -0.143, "mean_absolute_difference_as_percent_of_the_mean_size": 5.0, "mean_absolute_difference_in_changes_between_members_as_percent_of_their_mean_size": 6.7}, "B2GP-PLYP-D3(BJ) against ωB97M-V": {"on_each_member's_sign": {"agree": 7, "disagree": 0}, "on_each_pair's_order": {"agree": 20, "disagree": 0, "too_close_to_tell": 1}, "mean_difference": -0.0543, "mean_absolute_difference_as_percent_of_the_mean_size": 2.6, "mean_absolute_difference_in_changes_between_members_as_percent_of_their_mean_size": 8.2}, "CCSD(T) against ωB97M-V": {"on_each_member's_sign": {"agree": 7, "disagree": 0}, "on_each_pair's_order": {"agree": 20, "disagree": 0, "too_close_to_tell": 1}, "mean_difference": -0.06, "mean_absolute_difference_as_percent_of_the_mean_size": 2.1, "mean_absolute_difference_in_changes_between_members_as_percent_of_their_mean_size": 3.4}}}, {"quantity": "the threshold at 0 K of dissociative ionisation, in eV", "methods_and_checks": ["A threshold is the least energy that an electron has to bring for the parts at rest, with no barrier or resonance calculated, and a negative one means that the step gives out energy. Single points in PySCF, in a triple-zeta basis with diffuse functions (quadruple zeta for CCSD(T)), on ωB97X-D3(BJ) structures, with a shared spin–orbit shift and, unless the value is vertical, zero-point energy. A member may never have been made. Each ion has the lowest form that any start reached. Other isomers weren't searched for, and may lie lower. The check that follows covers only the members that are marked as within it. On 16 measured thresholds of dissociative ionisation (of halomethanes, three hydrides and three carbonyls), ωB97M-V is off by a mean of 0.25 eV (2.1%), which passes the limit of 3% that was set beforehand, as do its trends."], "members": [{"member": "e⁻ + SiHEt → SiEt⁺ + H + 2 e⁻ (X = H)", "ωB97M-V": 9.83, "PBE0-D3(BJ)": 9.9, "r²SCAN-D4": 9.98, "B2GP-PLYP-D3(BJ)": 9.85, "CCSD(T)": 10.01}, {"member": "e⁻ + SiMeEt → SiEt⁺ + CH3 + 2 e⁻ (X = Me)", "ωB97M-V": 9.81, "PBE0-D3(BJ)": 9.87, "r²SCAN-D4": 9.78, "B2GP-PLYP-D3(BJ)": 9.84, "CCSD(T)": 9.97}, {"member": "e⁻ + SiEt2 → SiEt⁺ + C2H5 + 2 e⁻ (X = Et)", "ωB97M-V": 9.6, "PBE0-D3(BJ)": 9.66, "r²SCAN-D4": 9.56, "B2GP-PLYP-D3(BJ)": 9.66, "CCSD(T)": 9.81}, {"member": "e⁻ + SiEtF → SiEt⁺ + F + 2 e⁻ (X = F)", "ωB97M-V": 12.95, "PBE0-D3(BJ)": 12.9, "r²SCAN-D4": 13.05, "B2GP-PLYP-D3(BJ)": 13.02, "CCSD(T)": 13.13}, {"member": "e⁻ + SiEtCl → SiEt⁺ + Cl + 2 e⁻ (X = Cl)", "ωB97M-V": 11.22, "PBE0-D3(BJ)": 11.3, "r²SCAN-D4": 11.37, "B2GP-PLYP-D3(BJ)": 11.26, "CCSD(T)": 11.33}, {"member": "e⁻ + SiEt(NMe2) → SiEt⁺ + NMe2 + 2 e⁻ (X = NMe2, dimethylamido)", "ωB97M-V": 10.61, "PBE0-D3(BJ)": 10.65, "r²SCAN-D4": 10.62, "B2GP-PLYP-D3(BJ)": 10.77, "CCSD(T)": 10.88}, {"member": "e⁻ + SiEt(OMe) → SiEt⁺ + OCH3 + 2 e⁻ (X = OMe, methoxo)", "ωB97M-V": 11.29, "PBE0-D3(BJ)": 11.25, "r²SCAN-D4": 11.3, "B2GP-PLYP-D3(BJ)": 11.45, "CCSD(T)": 11.56}], "agreement": {"margin": 0.05, "all methods": {"on_each_member's_sign": {"agree": 7, "disagree": 0}, "on_each_pair's_order": {"agree": 19, "disagree": 1, "too_close_to_tell": 1}}, "PBE0-D3(BJ) against ωB97M-V": {"on_each_member's_sign": {"agree": 7, "disagree": 0}, "on_each_pair's_order": {"agree": 19, "disagree": 0, "too_close_to_tell": 2}, "mean_difference": 0.0314, "mean_absolute_difference_as_percent_of_the_mean_size": 0.5, "mean_absolute_difference_in_changes_between_members_as_percent_of_their_mean_size": 4.4}, "r²SCAN-D4 against ωB97M-V": {"on_each_member's_sign": {"agree": 7, "disagree": 0}, "on_each_pair's_order": {"agree": 19, "disagree": 1, "too_close_to_tell": 1}, "mean_difference": 0.05, "mean_absolute_difference_as_percent_of_the_mean_size": 0.7, "mean_absolute_difference_in_changes_between_members_as_percent_of_their_mean_size": 7.1}, "B2GP-PLYP-D3(BJ) against ωB97M-V": {"on_each_member's_sign": {"agree": 7, "disagree": 0}, "on_each_pair's_order": {"agree": 20, "disagree": 0, "too_close_to_tell": 1}, "mean_difference": 0.0771, "mean_absolute_difference_as_percent_of_the_mean_size": 0.7, "mean_absolute_difference_in_changes_between_members_as_percent_of_their_mean_size": 4.9}, "CCSD(T) against ωB97M-V": {"on_each_member's_sign": {"agree": 7, "disagree": 0}, "on_each_pair's_order": {"agree": 20, "disagree": 0, "too_close_to_tell": 1}, "mean_difference": 0.197, "mean_absolute_difference_as_percent_of_the_mean_size": 1.8, "mean_absolute_difference_in_changes_between_members_as_percent_of_their_mean_size": 5.1}}}, {"quantity": "the threshold at 0 K of dissociative attachment, with the electron on what remains, in eV", "methods_and_checks": ["A threshold is the least energy that an electron has to bring for the parts at rest, with no barrier or resonance calculated, and a negative one means that the step gives out energy. Single points in PySCF, in a triple-zeta basis with diffuse functions (quadruple zeta for CCSD(T)), on ωB97X-D3(BJ) structures, with a shared spin–orbit shift and, unless the value is vertical, zero-point energy. A member may never have been made. Each ion has the lowest form that any start reached. Other isomers weren't searched for, and may lie lower. Thresholds of attachment aren't checked against measurements."], "members": [{"member": "e⁻ + SiHEt → SiEt⁻ + H (X = H)", "ωB97M-V": 2.5, "PBE0-D3(BJ)": 2.13, "r²SCAN-D4": 2.05, "B2GP-PLYP-D3(BJ)": 2.27, "CCSD(T)": 2.29}, {"member": "e⁻ + SiMeEt → SiEt⁻ + CH3 (X = Me)", "ωB97M-V": 2.47, "PBE0-D3(BJ)": 2.1, "r²SCAN-D4": 1.85, "B2GP-PLYP-D3(BJ)": 2.26, "CCSD(T)": 2.24}, {"member": "e⁻ + SiEt2 → SiEt⁻ + C2H5 (X = Et)", "ωB97M-V": 2.27, "PBE0-D3(BJ)": 1.89, "r²SCAN-D4": 1.63, "B2GP-PLYP-D3(BJ)": 2.08, "CCSD(T)": 2.08}, {"member": "e⁻ + SiEtF → SiEt⁻ + F (X = F)", "ωB97M-V": 5.61, "PBE0-D3(BJ)": 5.13, "r²SCAN-D4": 5.12, "B2GP-PLYP-D3(BJ)": 5.43, "CCSD(T)": 5.4}, {"member": "e⁻ + SiEtCl → SiEt⁻ + Cl (X = Cl)", "ωB97M-V": 3.88, "PBE0-D3(BJ)": 3.53, "r²SCAN-D4": 3.44, "B2GP-PLYP-D3(BJ)": 3.67, "CCSD(T)": 3.61}, {"member": "e⁻ + SiEt(NMe2) → SiEt⁻ + NMe2 (X = NMe2, dimethylamido)", "ωB97M-V": 3.28, "PBE0-D3(BJ)": 2.88, "r²SCAN-D4": 2.69, "B2GP-PLYP-D3(BJ)": 3.18, "CCSD(T)": 3.16}, {"member": "e⁻ + SiEt(OMe) → SiEt⁻ + OCH3 (X = OMe, methoxo)", "ωB97M-V": 3.95, "PBE0-D3(BJ)": 3.48, "r²SCAN-D4": 3.37, "B2GP-PLYP-D3(BJ)": 3.87, "CCSD(T)": 3.84}], "agreement": {"margin": 0.05, "all methods": {"on_each_member's_sign": {"agree": 7, "disagree": 0}, "on_each_pair's_order": {"agree": 19, "disagree": 1, "too_close_to_tell": 1}}, "PBE0-D3(BJ) against ωB97M-V": {"on_each_member's_sign": {"agree": 7, "disagree": 0}, "on_each_pair's_order": {"agree": 19, "disagree": 0, "too_close_to_tell": 2}, "mean_difference": -0.403, "mean_absolute_difference_as_percent_of_the_mean_size": 11.8, "mean_absolute_difference_in_changes_between_members_as_percent_of_their_mean_size": 4.3}, "r²SCAN-D4 against ωB97M-V": {"on_each_member's_sign": {"agree": 7, "disagree": 0}, "on_each_pair's_order": {"agree": 19, "disagree": 1, "too_close_to_tell": 1}, "mean_difference": -0.544, "mean_absolute_difference_as_percent_of_the_mean_size": 15.9, "mean_absolute_difference_in_changes_between_members_as_percent_of_their_mean_size": 7.2}, "B2GP-PLYP-D3(BJ) against ωB97M-V": {"on_each_member's_sign": {"agree": 7, "disagree": 0}, "on_each_pair's_order": {"agree": 20, "disagree": 0, "too_close_to_tell": 1}, "mean_difference": -0.171, "mean_absolute_difference_as_percent_of_the_mean_size": 5.0, "mean_absolute_difference_in_changes_between_members_as_percent_of_their_mean_size": 4.9}, "CCSD(T) against ωB97M-V": {"on_each_member's_sign": {"agree": 7, "disagree": 0}, "on_each_pair's_order": {"agree": 20, "disagree": 0, "too_close_to_tell": 1}, "mean_difference": -0.191, "mean_absolute_difference_as_percent_of_the_mean_size": 5.6, "mean_absolute_difference_in_changes_between_members_as_percent_of_their_mean_size": 5.0}}}]}